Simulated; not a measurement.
{"formula": "Pa2MoO6", "space_group": "I4/mmm", "property": "band gap", "method": {"name": "HSE06, without phonons or spin–orbit coupling, but for the values that name the coupling", "program": "dft", "known_error": "In our three tests on gaps that end in an empty f level, HSE06 without spin–orbit coupling lay 0 to 1.1 eV above the measured optical gap."}, "notes": ["HSE06's band edges were sought on its k-mesh, at points where the ground state's bands lie at or near their edges, and where its own levels pointed to a narrower gap. So a place that symmetry doesn't fix is usually taken from those bands, and is only rough.", "The change that spin–orbit coupling makes to the gap is from HSE06 made self-consistent with it.", "Coordinates of k are in the reciprocal axes of the conventional cell.", "The remaining notes are on the crystal's structure and ground state.", "Few compounds of Pa have been made, so a missing competing phase is likelier than usual.", "The ground state's two gaps alone don't show whether spin–orbit coupling has inverted the bands."], "structure": {"cell": {"a": 3.783, "c": 15.338}, "sites": [["Pa", "4e", 0, 0, 0.3435], ["Mo", "2a", 0, 0, 0], ["O", "4d", 0, 0.5, 0.25], ["O", "8g", 0, 0.5, 0.079]], "relaxed_in": "r²SCAN", "starting_structure": "a calculated one from the Alexandria database"}, "values": {"band_gap_eV": 0.6, "gap_type": "indirect", "valence_top_at": "zone-boundary point k = (0.5, 0, 0.5)", "conduction_bottom_at": "near k = (0.29, 0.29, 0)", "least_direct_gap_eV": 0.74, "least_direct_gap_at": "near k = (0.26, 0.26, 0)", "band_gap_with_spin_orbit_eV": 0.6, "least_direct_gap_with_spin_orbit_eV": 0.76}, "ground_state": {"method": "r²SCAN", "program": "dft", "energy_above_hull_meV_per_atom": 169, "band_gap_eV": 0.13, "band_gap_with_spin_orbit_eV": 0.16, "magnetic_order": "none"}, "run_times": {"this_property": ["HSE06 single point with band energies, 2 runs (9 atoms, 147 k-points): 2.1 min (bands at 9 k-points) and 3.7 min (bands at 8 k-points) on 16 vCPUs (Intel Xeon).", "HSE06 single point (9 atoms, 147 k-points): 16 s on 16 vCPUs (AMD EPYC).", "HSE06+SOC single point with band energies, 2 runs (9 atoms, 147 k-points): 2.6 min (bands at 3 k-points) and 5.2 min (bands at 9 k-points) on 16 vCPUs (AMD EPYC).", "Together these used 3.7 vCPU-hours."]}}